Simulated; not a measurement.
{"stack_from_the_bottom_up": "Al3Nb(112) | about 3 O atoms per nm² | Al3Nb(112)", "subject": "The electrical resistance and the adhesion of a join that holds foreign atoms, such as an etch, a precursor or the air leaves, as at the floor of a via in a chip's wiring.", "series": ["Conductors on both sides of about 3 O atoms per nm² (what changes is the conductor)", "O between two crystals of Al3Nb(112) (what changes is its amount)"], "method": {"structure": "Plane-wave PAW r²SCAN in our DFT code, at 0 K, with a smooth cutoff centred on 540 eV and no spin–orbit coupling. The slab has 122 atoms and 83 Å², with vacuum beyond it and a dipole correction. Its crystals share one plane lattice, at which each bulk was relaxed along the normal. Each lead's outer planes keep that bulk's spacing, and the upper ones move as one block. The rest was relaxed with 10 k-points in the plane and 0.2 eV of Gaussian smearing, without spin.", "search": "The learned potentials PET-MAD-XS and PET-MAD proposed forms, in 1,080 relaxations and short anneals. Those varied each crystal's translation and twin, the foreign atoms' places, those of a compound's unlike atoms, and the number of each lead's atoms at its face (by whole formula units), which come from or go to its bulk. 4 of 4 independent searches ended within 0.01 J/m² of PET-MAD's lowest. r²SCAN relaxed 13 forms, and the lowest that kept both leads' crystals whole is given, whose start PET-MAD had put 0.02 J/m² over its own. The faces, their orientation and the repeat were chosen, and the foreign atoms were kept at the join and from forming a gas's molecules, so their loss wasn't tried.", "resistance": "Landauer transmission at zero bias between two semi-infinite perfect crystals, from plane-wave PAW DFT in our DFT code, in r²SCAN, PBEsol and LAK (the meta-GGA of Lebeda, Aschebrock and Kümmel), all on one structure. The junction's potential comes from a slab of 242 atoms, with about 15 Å or more of each crystal, k-points that span 57 Å or more, Fermi–Dirac occupations at 300 K and no search for lower electronic states. Each crystal's potential comes from a bulk run of its own. The plane waves fade out smoothly around 540 eV in r²SCAN, 510 eV in PBEsol and 570 eV in LAK. The conductance per area, G, is averaged over the electrons' energies at 300 K, with the atoms at rest, and is summed over 72 inequivalent k-points in r²SCAN, on a fixed mesh of 14×10. With G₁ and G₂ the perfect crystals' ballistic conductances, the specific resistance is 1/G − (1/G₁ + 1/G₂)/2, a formula that takes the arriving electrons' directions to be randomised. 1 fΩ m² is 10⁻¹⁵ Ω m².", "adhesion": "The work of separation is the least that was found for a cut at the join, with the foreign atoms free to take any place on either face, so a fast crack may need more. The leads' atoms only relax after each such move, though that can rebuild a face. None comes from or goes to the bulk on parting, so the faces keep any vacancies of the join. The potentials relaxed 756 partings, and r²SCAN their best 6. Those came from two independent searches, whose works agreed within 0.01 J/m². They tried other places for the foreign atoms only in cuts that ran among them or within about a plane of the nearest, though then from any depth, and only relaxed the other cuts. Each half keeps the stack's plane lattice, and was shaken and relaxed by r²SCAN, with no other search for reconstructions. The energies are single points with 22 k-points and 0.15 eV of smearing, extrapolated to none, each with a search for lower electronic states, which tries other magnetic orders in r²SCAN only. PBEsol and RPBE use r²SCAN's structures, scaled evenly to their own mean volume of the two leads."}, "checks_and_errors": {"resistance": "This method missed its lab check. On sharp joins of 27 pairs of elemental metals, the main method differed from the resistances measured in cold, mostly sputtered multilayers by a factor of 1.8 on average, with 16 too high, and several off by over threefold. A magnet counted by a quarter of the sum of its two spins' resistances. Without the 4 pairs that mix most in those samples the mean factor was 1.6. Where two pairs' measurements differ by over 75%, it ordered them rightly 83% of the time. Through a layer of h-BN it was many orders of magnitude under the one measurement, whose transferred sheet may not have been in clean contact. We found no usable measurement for a conducting liner, a residue or a compound's join. As a second code, SIESTA with TBtrans repeated 88 of our smaller junctions in PBEsol, on the same structures and by the same formula. Of those, 53 had a liner or residue, and 81 were drawn at random. It gave no result on 2 more. It hadn't finished 2 more. Our DFT code's whole resistance differed from SIESTA's by a median 1.9%, and by at most 17%.", "adhesion": "Works of adhesion missed our lab check, on 12 similar pairs, nearly all with Cu. Clean cells at 0 K differed from the measurements, most of which were made hot, by 99% of their size on average (10 too high).", "our_tests_of_these_stacks": "In 12 stacks, longer leads with refined k-points moved the resistance by under 4%, but by 9% through graphene. In eight, denser k-points moved the work by under 1%. The structure is far less sure. Nearly tied forms have differed twofold in resistance. In ten such joins a repeat of 1.6 to 2 times the area, with nearly the same amount, changed the resistance by a median 11% and by up to 33%. It changed the work by a median 11% and by up to 43%, except that the weakest join's doubled. Those changes include any misses of the searches. In 12 drawn at random, a search of twice the effort from another seed ended over 0.01 J/m² lower twice and higher twice, by up to 0.09 J/m² (about 4% of a typical work). ", "limits": "A join with foreign atoms is in the lowest form that was found with the conductors' faces free to rearrange, and not as a process would leave it. Leads of one conductor are aligned or twinned, so their clean join has no ordinary grain boundary and little or no resistance, whereas two conductors' has its own. The repeat is too small for wide islands. Semilocal functionals can make an oxide or a halide conduct too well."}, "layers_in_r²SCAN": {"lower Al3Nb": {"crystal": "D022", "surface_cells": 3, "principal_strains_in_the_plane_percent": [0.0, 0.0], "strain_along_the_normal_percent": 0.0}, "O": {"atoms": {"O": 2}, "atoms_per_nm2": 2.4, "range_of_their_heights_A": 0.62}, "upper Al3Nb": {"crystal": "D022", "surface_cells": 3, "principal_strains_in_the_plane_percent": [0.0, 0.0], "strain_along_the_normal_percent": 0.0, "least_angle_between_its_closest_rows_and_those_of_the_crystal_below_deg": 0, "orientation": "the lower lead's"}, "the_conductor's_atoms_at_the_join_beyond_two_perfect_faces": 0}, "resistance": {"by_method": {"r²SCAN": {"specific_resistance_fOhm_m2": 7.1, "conductance_per_fOhm_m2": 0.0586, "perfect_crystal's_ballistic_conductance_per_fOhm_m2": 0.1, "percent_of_channels_reflected": 41.6, "change_in_the_resistance_on_every_other_k_point_percent": 4.7}, "PBEsol": {"specific_resistance_fOhm_m2": 6.14, "conductance_per_fOhm_m2": 0.06509, "perfect_crystal's_ballistic_conductance_per_fOhm_m2": 0.108, "percent_of_channels_reflected": 40.0, "change_in_the_resistance_on_every_other_k_point_percent": 4.9}, "LAK": {"specific_resistance_fOhm_m2": 8.05, "conductance_per_fOhm_m2": 0.05396, "perfect_crystal's_ballistic_conductance_per_fOhm_m2": 0.0954, "percent_of_channels_reflected": 43.4, "program's_estimate_of_the_k_sum's_error_in_the_conductance_percent": 0.9}}, "range_across_methods_as_percent_of_their_mean": 26.8, "what_it_adds_to_a_via_of_10_by_10_nm_in_r²SCAN_ohm": 71.0}, "adhesion": {"the weakest cut": {"work_of_separation_J_m2": {"r²SCAN": 2.74, "PBEsol": 2.88, "RPBE": 2.22}, "O_atoms_on_each_half": {"lower": 1, "upper": 1}, "outer_layers_of_each_relaxed_half_ending_at_its_face": {"lower": "9 Al + 3 Nb / 9 Al + 3 Nb / 1 O", "upper": "9 Al + 3 Nb / 9 Al + 3 Nb / 1 O"}, "work_functions_of_the_parted_faces_in_r²SCAN_eV": {"lower half": 4.35, "upper half": 4.35}}}, "other_low_forms": [{"r²SCAN_energy_over_the_given_form_J_m2": 0.006, "r²SCAN_specific_resistance_fOhm_m2": 4.98, "doubts": ["Some of these results are doubtful; see the notes after them."], "notes_on_the_results": {"doubts": ["In r²SCAN: a crystal has few channels. "]}}, {"r²SCAN_energy_over_the_given_form_J_m2": 0.017, "r²SCAN_specific_resistance_fOhm_m2": 3.81, "doubts": ["Some of these results are doubtful; see the notes after them."], "notes_on_the_results": {"doubts": ["In r²SCAN: a crystal has few channels. "]}}], "with_copper_for_comparison": {"Cu(111) | about 3 O atoms per nm² | Cu(111)": {"specific_resistance_fOhm_m2": {"r²SCAN": 0.345, "PBEsol": 0.337, "LAK": 0.352}, "work_of_separation_J_m2": {"r²SCAN": 2.54, "PBEsol": 2.65, "RPBE": 1.66}}}, "bonds_and_charges_in_r²SCAN": {"O": {"its_atoms": {"O": {"atoms": 2, "mean_bader_charge_e": -1.8}}, "their_neighbours": {"O-O": {"shortest_A": 2.44}, "O-Al": {"shortest_A": 1.81, "within_2.24_A": {"for_each_atom": 3.0, "mean_A": 1.91}}, "O-Nb": {"shortest_A": 2.11, "within_2.53_A": {"for_each_atom": 1.5, "mean_A": 2.19}}}, "the_leads'_atoms_that_it_touches_beyond_that_range": {"Nb": {"atoms": 2, "mean_bader_charge_e": -0.55}, "Al": {"atoms": 6, "mean_bader_charge_e": 0.57}}}, "the leads' deeper relaxed planes": {"lower Al3Nb": {"Nb": {"atoms": 6, "mean_bader_charge_e": -0.57}, "Al": {"atoms": 18, "mean_bader_charge_e": 0.19}}, "upper Al3Nb": {"Al": {"atoms": 18, "mean_bader_charge_e": 0.21}, "Nb": {"atoms": 6, "mean_bader_charge_e": -0.56}}}, "net_bader_charge_e_per_nm2": {"O": -4.4}}, "notes": ["From the bottom up, the repeat's layers of atoms around the O are 9 Al + 3 Nb / 9 Al + 3 Nb / 1 O / 1 O / 9 Al + 3 Nb / 9 Al + 3 Nb, with 2.3, 0.9, 0.6, 0.9 and 2.3 Å between their mean heights. The plane there that the fewest bonds between the leads' atoms cross has 78% as many as in the lower crystal, counting a bond as fading from 2.79 to 3.12 Å.", "In r²SCAN, PBEsol and LAK: a crystal has few channels. "], "structure": {"about": "The relaxed slab. Its first 24 atoms and its next 24 are perfect crystal, which the lower and the upper lead continue.", "cell_A": [[7.4268, 0.0, 0.0], [-2.9747, 11.1157, 0.0], [0.0, 0.0, 34.0]], "atoms_A": [["Nb", 5.447, 6.084, 8.792], ["Nb", 1.98, 9.789, 8.792], ["Nb", 1.487, 2.379, 8.792], ["Al", 2.723, 7.01, 8.792], ["Al", -0.744, 10.716, 8.792], ["Al", 6.191, 3.305, 8.792], ["Al", 0.744, 5.158, 8.792], ["Al", 4.703, 8.863, 8.792], ["Al", 4.211, 1.453, 8.792], ["Al", 0.0, 7.937, 8.792], ["Al", 6.934, 0.526, 8.792], ["Al", 3.467, 4.231, 8.792], ["Nb", 2.477, 5.289, 6.5], ["Nb", -0.99, 8.995, 6.5], ["Nb", 5.944, 1.584, 6.5], ["Al", -0.246, 6.216, 6.5], ["Al", 3.713, 9.921, 6.5], ["Al", 3.221, 2.51, 6.5], ["Al", 5.201, 4.363, 6.5], ["Al", 1.734, 8.068, 6.5], ["Al", 1.241, 0.658, 6.5], ["Al", 4.457, 7.142, 6.5], ["Al", 0.99, 10.847, 6.5], ["Al", 0.497, 3.437, 6.5], ["Al", 1.74, 9.778, 24.951], ["Al", 1.248, 2.368, 24.951], ["Al", 5.207, 6.073, 24.951], ["Al", 2.484, 6.999, 24.951], ["Al", -0.983, 10.704, 24.951], ["Al", 5.951, 3.294, 24.951], ["Al", 4.464, 8.852, 24.951], ["Al", 3.971, 1.441, 24.951], ["Al", 0.504, 5.146, 24.951], ["Nb", -0.24, 7.925, 24.951], ["Nb", 6.695, 0.515, 24.951], ["Nb", 3.228, 4.22, 24.951], ["Al", -2.717, 10.573, 27.243], ["Al", 4.218, 3.162, 27.243], ["Al", 0.75, 6.867, 27.243], ["Al", -1.973, 7.794, 27.243], ["Al", 4.961, 0.383, 27.243], ["Al", 1.494, 4.089, 27.243], ["Al", 0.007, 9.646, 27.243], ["Al", -0.486, 2.236, 27.243], ["Al", 3.474, 5.941, 27.243], ["Nb", 2.73, 8.72, 27.243], ["Nb", 2.238, 1.31, 27.243], ["Nb", -1.229, 5.015, 27.243], ["Nb", -0.534, 8.559, 15.621], ["Nb", 6.362, 1.024, 15.702], ["Nb", 2.944, 4.764, 15.721], ["Al", 4.164, 9.403, 15.71], ["Al", 3.677, 1.97, 15.721], ["Al", 0.41, 5.625, 15.46], ["Al", 2.201, 7.593, 15.682], ["Al", 1.678, 0.114, 15.697], ["Al", 5.684, 3.751, 15.685], ["Al", 1.413, 10.334, 15.698], ["Al", 1.016, 2.805, 15.64], ["Al", 4.862, 6.713, 15.855], ["Nb", 3.965, 7.677, 13.42], ["Nb", 3.444, 0.275, 13.385], ["Nb", -0.02, 3.979, 13.405], ["Al", 1.227, 8.598, 13.372], ["Al", 0.722, 1.182, 13.377], ["Al", 4.717, 4.918, 13.428], ["Al", -0.756, 6.787, 13.329], ["Al", 3.185, 10.451, 13.396], ["Al", 2.733, 3.033, 13.389], ["Al", -1.518, 9.554, 13.379], ["Al", 5.44, 2.09, 13.379], ["Al", 2.044, 5.801, 13.328], ["Nb", 0.986, 6.887, 11.093], ["Nb", -2.492, 10.597, 11.101], ["Nb", 4.448, 3.185, 11.112], ["Al", -1.745, 7.823, 11.077], ["Al", 5.191, 0.399, 11.089], ["Al", 1.733, 4.105, 11.082], ["Al", 3.721, 5.959, 11.089], ["Al", 0.236, 9.667, 11.089], ["Al", -0.261, 2.251, 11.084], ["Al", 2.965, 8.736, 11.091], ["Al", 2.473, 1.323, 11.077], ["Al", -0.996, 5.036, 11.08], ["Al", 0.176, 7.445, 18.065], ["Al", 4.311, 11.044, 18.018], ["Al", 3.759, 3.663, 18.078], ["Al", 1.114, 4.523, 18.014], ["Al", 4.953, 8.344, 18.106], ["Al", 4.523, 0.874, 18.034], ["Al", 2.988, 6.467, 18.044], ["Al", -0.422, 10.149, 18.013], ["Al", 6.542, 2.58, 18.079], ["Nb", 5.618, 5.541, 18.225], ["Nb", 2.275, 9.23, 18.021], ["Nb", 1.843, 1.791, 18.038], ["Al", 3.22, 8.18, 20.35], ["Al", 2.779, 0.76, 20.343], ["Al", -0.753, 4.49, 20.425], ["Al", 3.94, 5.415, 20.377], ["Al", 0.519, 9.107, 20.353], ["Al", 0.057, 1.684, 20.377], ["Al", -1.484, 7.253, 20.377], ["Al", 2.527, 10.953, 20.334], ["Al", 1.993, 3.534, 20.351], ["Nb", 1.224, 6.307, 20.31], ["Nb", -2.193, 10.038, 20.356], ["Nb", 4.755, 2.611, 20.339], ["Al", -1.22, 8.973, 22.658], ["Al", 5.719, 1.564, 22.656], ["Al", 2.235, 5.274, 22.651], ["Al", -0.482, 6.199, 22.66], ["Al", 3.484, 9.9, 22.65], ["Al", 2.997, 2.489, 22.646], ["Al", 1.5, 8.048, 22.647], ["Al", 1.025, 0.632, 22.657], ["Al", 4.963, 4.346, 22.667], ["Nb", 4.213, 7.126, 22.658], ["Nb", 0.769, 10.824, 22.633], ["Nb", 0.275, 3.409, 22.647], ["O", -0.703, 6.53, 16.559], ["O", -0.587, 4.171, 17.182]]}, "run_times": ["r²SCAN relaxation of a bulk crystal, in our DFT code (4 atoms): 38 s on 16 vCPUs (Intel Xeon).", "r²SCAN relaxation of the bulk crystals on their common plane lattice, in our DFT code (4 atoms): 38 s on 16 vCPUs (AMD EPYC).", "search for the stack's forms with the learned potentials PET-MAD-XS and PET-MAD, 4 runs (122 atoms): 897 to 3,565 s each on 16 vCPUs (AMD EPYC, Intel Xeon).", "r²SCAN relaxation of the stack, in our DFT code, 13 runs (118 to 122 atoms): 150 to 732 s each on 16 vCPUs (AMD EPYC, Intel Xeon).", "r²SCAN single point of a strained bulk crystal, in our DFT code (4 atoms): 149 s on 16 vCPUs (Intel Xeon).", "r²SCAN single point, in our DFT code, 3 runs (122 atoms): 39 to 46 s each on one H100.", "search for the weakest cut with the learned potentials PET-MAD-XS and PET-MAD, 2 runs (122 atoms): 206 to 240 s each on 16 vCPUs (AMD EPYC).", "r²SCAN relaxation of one of the parted halves, in our DFT code, 12 runs (60 to 62 atoms): 46 to 161 s each on 16 vCPUs (AMD EPYC, Intel Xeon).", "r²SCAN single point, in our DFT code, 2 runs (61 atoms): 611 to 762 s each on 16 vCPUs (Intel Xeon).", "PBEsol relaxation of a bulk crystal, in our DFT code (4 atoms): 139 s on 16 vCPUs (Intel Xeon).", "PBEsol single point, in our DFT code, 2 runs (61 atoms): 165 to 203 s each on 16 vCPUs (AMD EPYC, Intel Xeon).", "RPBE relaxation of a bulk crystal, in our DFT code (4 atoms): 81 s on 16 vCPUs (Intel Xeon).", "RPBE single point, in our DFT code, 2 runs (61 atoms): 323 to 408 s each on 16 vCPUs (Intel Xeon).", "PBEsol single point, in our DFT code (122 atoms): 22 s on one H100.", "RPBE single point, in our DFT code (122 atoms): 23 s on one H100.", "r²SCAN transmission in our DFT code, 3 runs (242 atoms): 136 to 166 s each on one H100.", "PBEsol transmission in our DFT code (242 atoms): 109 s on one H100.", "LAK transmission in our DFT code, 2 runs (242 atoms): 142 to 613 s each on one H100."]}